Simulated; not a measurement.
{"formula": "CsIO3", "space_group": "Pmn2_1", "property": "electronic permittivity and Born charges", "method": {"name": "HSE06 perturbation theory, with the ions held, on the structure from r²SCAN", "program": "dft", "known_error": "In our tests of HSE06 on 19 crystals without moments, the electronic permittivity was typically 2% from the measured one, and at worst 35% too low."}, "notes": ["The indices and the reflectance, at normal incidence, hold well below the gap and above the vibrations, and the polarisability is by Clausius and Mossotti's relation. A single permittivity is a mean over directions, and the single index and the reflectance follow from the mean electronic permittivity. The principal indices are listed lowest first, and the birefringence is their spread.", "Tensors have x along a and y in the plane of a and b, and a Born tensor is that of the atom at its site's listed position, with a row for each direction of the field. An element's sites are numbered in the structure's order.", "The structure's stability wasn't tested in HSE06.", "The values leave out spin–orbit coupling.", "The remaining notes are on the crystal's structure and ground state.", "The gap in r²SCAN is typically 20 to 30% too narrow, by our tests."], "structure": {"cell": {"a": 6.644, "b": 4.676, "c": 6.636}, "sites": [["Cs", "2a", 0, 0.0041, 0], ["I", "2a", 0, 0.522, 0.4829], ["O", "2a", 0, 0.9066, 0.5185], ["O", "4b", 0.2095, 0.4865, 0.3095]], "relaxed_in": "r²SCAN", "starting_structure": "a calculated one from the Materials Project"}, "values": {"electronic_permittivity": 3.07, "refractive_index": 1.75, "principal_refractive_indices": [1.713, 1.754, 1.787], "birefringence": 0.074, "reflectance_below_the_gap": 0.075, "electronic_polarisability_Å3_per_formula_unit": 10.0, "electronic_permittivity_tensor": [[3.19, 0, 0], [0, 3.08, 0], [0, 0, 2.93]], "born_charges_e": [{"site": "Cs", "mean": 1.36, "tensor": [[1.38, 0, 0], [0, 1.35, 0.11], [0, 0.05, 1.34]]}, {"site": "I", "mean": 3.24, "tensor": [[3.64, 0, 0], [0, 3.29, 0.38], [0, 0.6, 2.79]]}, {"site": "O1", "mean": -1.54, "tensor": [[-1.02, 0, 0], [0, -2.5, 0.01], [0, -0.65, -1.09]]}, {"site": "O2", "mean": -1.53, "tensor": [[-2.0, 0.05, 0.92], [0.31, -1.07, -0.25], [0.48, -0.01, -1.52]]}]}, "ground_state": {"method": "r²SCAN", "program": "dft", "energy_above_hull_meV_per_atom": 0, "magnetic_order": "none"}, "run_times": {"this_property": ["HSE06 single point (10 atoms, 3×3×3 k-mesh): 9 s on 16 vCPUs (AMD EPYC).", "HSE06 DFPT permittivity and Born charges with their ground state (10 atoms, 3×3×3 k-mesh, further k-points of its own for the field's response): 1.7 min on 16 vCPUs (AMD EPYC).", "Together these used 30 vCPU-minutes."]}}